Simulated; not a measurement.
{"formula": "HfMn1.5Al0.5", "space_group": "P6_3/mmc", "property": "random alloy", "of": {"alloy": "Hf(Mn1-xAlx)2", "x": 0.25}, "method": {"name": "r²SCAN on a special quasirandom cell of 48 atoms, at 0 K and without the entropy of mixing", "program": "The DFT code, and icet 4.0 for the arrangement", "known_error": "We have no test on such alloys, and in our tests on eight alloys of two metals, the mixing energy missed the measured or fitted one by 17 meV per atom on average, and by 48 in Cu–Au."}, "notes": ["In our tests on metals, r²SCAN made strong magnets' moments 14% too large on average, and gave moments to many that have no magnetic order, which can also shift a mixing energy.", "The distances are means over each shared site's 6 or 12 nearest atoms.", "Al is spread evenly over 2 kinds of site, though real atoms may prefer one."], "structure": {"cell": {"a": 5.201, "c": 8.363}, "sites": [["Hf", "4f", "1/3", "2/3", 0.0671], [{"Mn": 0.75, "Al": 0.25}, "2a", 0, 0, 0], [{"Mn": 0.75, "Al": 0.25}, "6h", 0.8292, 0.6584, 0.25]], "relaxed_in": "r²SCAN", "starting_structure": "one between the relaxed HfMn2 and HfAl2, both begun in the structure of HfMn2, which is a measured one from the Crystallography Open Database"}, "values": {"mixing_energy_meV_per_atom": -14.8, "interaction_parameter_eV_per_shared_site": -0.118, "formation_energy_eV_per_atom": -0.286, "net_spin_moment_μB_per_atom": null, "mean_sizes_of_spin_moments_in_atomic_spheres_μB": {"Hf": 0.22, "Mn": 3.15}, "density_g_per_cm3": 9.3, "volume_Å3_per_atom": 16.33, "volume_above_vegards_law_percent": 1.1, "mean_nearest_neighbour_distances_Å": {"Hf–Mn": 3.02, "Hf–Al": 3.03, "Mn–Mn": 2.58, "Mn–Al": 2.62, "Al–Al": 2.67}}, "ground_state": {"method": "r²SCAN", "program": "dft", "energy_above_hull_meV_per_atom": 4}, "notes_on_the_results": {"notes": ["Among measured and predicted phases the hull is of HfMn2 (P6_3/mmc) and Hf2MnAl3 (P6_3/mmc), and lies 19 meV per atom below the end members in this structure, from which the mixing energy is taken.", "The mixing energy takes the end members on the cell's own k-points, and would be −14.9 meV per atom with them on their usual meshes. In our tests on small cells of metals, the k-points left errors of up to 4 meV per atom in the mixing energy.", "The cell's spins were started in the antiferromagnetic order that was found for HfMn2. No other start was tried, so a lower state may exist, and a real alloy's spins may be disordered. The mixing energy is taken from each end member's own lowest state, which for HfAl2 has no moments.", "The cell's net moment of 0.11 μB per atom doesn't count as a value, since it depends on how this one arrangement shares the atoms between the two directions of spin.", "The structure is the supercell's average, in HfMn2's symmetry, and the atoms lie up to 0.10 Å from its sites. A learned potential took the relaxation's first steps, and DFT finished it.", "The formation energy is relative to hcp Hf, fcc Al and antiferromagnetic δ-Mn (lower in r²SCAN than its usual form).", "Another structure of this formula, one from OQMD in space group P6_3/mmc, lies 3 meV per atom below the crystal, which counts as a tie, and has nearly the same volume."]}, "run_times": {"this_property": ["r²SCAN single point, 4 runs (12 atoms, spin-polarised): from 23 s (75 k-points) to 57 s (320 k-points, light settings) on 4 vCPUs (AMD EPYC), summing to 2.6 min.", "r²SCAN single point, 2 runs (12 atoms, 320 k-points, spin-polarised, light settings): 75 s to 5.0 min each on 16 vCPUs (AMD EPYC).", "r²SCAN single point (24 atoms, 160 k-points, spin-polarised, light settings): 6.0 min on 32 vCPUs (AMD EPYC).", "r²SCAN relaxation, 9 runs (spin-polarised): from 12 s (12 atoms, 320 k-points, 6 steps) to 80 s (12 atoms, 320 k-points, 8 steps) on 16 vCPUs (AMD EPYC), summing to 5.8 min.", "r²SCAN single point, 8 runs (12 atoms, 320 k-points, light settings): from 14 s to 82 s (spin-polarised) on 4 vCPUs (AMD EPYC), summing to 4.0 min.", "r²SCAN single point, 28 runs (spin-polarised): from 10 s (12 atoms, 600 k-points) to 58 s (24 atoms, 160 k-points, light settings) on 16 vCPUs, summing to 12 min.", "r²SCAN single point with band energies (24 atoms, 224 k-points, bands at 135 k-points, spin-polarised): 96 s on 16 vCPUs (Intel Xeon).", "r²SCAN single point with density of states (24 atoms, 54 k-points, 432-point k-mesh for the density of states, spin-polarised): 75 s on 16 vCPUs (Intel Xeon).", "r²SCAN+SOC single point with density of states (24 atoms, 54 k-points, 432-point k-mesh for the density of states): 24 min on 16 vCPUs (Intel Xeon).", "The learned potential PET-MAD, first guess at the structure, which DFT may not use (12 atoms): 13 s on 4 vCPUs (Intel Xeon).", "r²SCAN single point, 7 runs (12 atoms): from 6 s (75 k-points, spin-polarised) to 40 s (500 k-points) on 4 vCPUs, summing to 2.4 min.", "r²SCAN single point, 2 runs (spin-polarised): 38 s (24 atoms, 250 k-points) and 9.7 min (48 atoms, 5×5×5 k-mesh) on 16 vCPUs.", "r²SCAN relaxation, 2 runs: 7 s (12 atoms, 245 k-points, 5 steps) and 5.4 min (48 atoms, 4×4×4 k-mesh, spin-polarised, 8 steps) on 16 vCPUs.", "r²SCAN relaxation, 2 runs (12 atoms): 18 s (100 k-points, 3 steps) and 31 s (144 k-points, 7 steps) on 4 vCPUs (Intel Xeon).", "r²SCAN single point with band energies, 2 runs (12 atoms, 320 k-points): 7 s (bands at 125 k-points) and 9 s (bands at 318 k-points) on 16 vCPUs (AMD EPYC).", "r²SCAN single point with band energies (12 atoms, 320 k-points, bands at 14 k-points): 24 s on 4 vCPUs (Intel Xeon).", "The learned potential PET-OMat, relaxations of the shaken end members, with the choice of their supercell (48 atoms): 33 s on 4 vCPUs (AMD EPYC).", "icet and the learned potential PET-OMat, search for a special quasirandom structure, and its relaxation to start DFT from (48 atoms): 47 s on 4 vCPUs (AMD EPYC).", "Together these used 22 vCPU-hours.", "Of these, the runs added for a random alloy's supercell (methods run: r²SCAN, a learned potential) used 15 vCPU-hours.", "A calculation may also rest on runs that weren't added for it.", "Its runs, timed or not, include those on its pure end members."]}}